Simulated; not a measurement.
{"formula": "AlSbO4", "space_group": "Cmmm", "property": "Seebeck coefficient against doping and temperature", "of": {"carriers": "electrons"}, "method": {"name": "Boltzmann equation at a constant relaxation time, on HSE06's bands with spin–orbit coupling, as our own script fitted them to its levels and r²SCAN's", "program": "The DFT code and BoltzTraP2 26.3.1", "known_error": "In our only tests with gaps over 1 eV in r²SCAN, on three oxides and TiCoSb, whose gaps reach 2.2 eV, it fell short of all 14 measured coefficients, typically by a third."}, "notes": ["BoltzTraP2 interpolated the bands from 165 k-points that symmetry leaves distinct, and misses further points near the edges by about 1 meV.", "Each mass is that of one parabolic band with as many electrons and the same conductivity or Seebeck coefficient.", "The values without an axis are for grains of all orientations side by side.", "While one sign of carrier conducts, the coefficient depends on how the relaxation time changes with energy, and not on its length. The second set of values has scattering in proportion to the density of states, which in doped crystals missed measurements by more, nearly always falling short, and sometimes had the wrong sign.", "The highest power factor is sought among the dopings of 10¹⁷ to 10²¹ per cm³ that give the coefficient the carriers' own sign, and leave the Fermi level within 0.5 eV of the gap.", "Doping only moves the Fermi level in the static crystal's bands, which is crude at 10²¹ per cm³. Phonon drag and polarons are left out, and whether the crystal can be so doped or so heated isn't calculated.", "The remaining notes are on the crystal's structure and ground state.", "The gap in r²SCAN is typically 20 to 30% too narrow, by our tests."], "caution": "Some of these results are doubtful; see the notes after them.", "structure": {"cell": {"a": 6.287, "b": 6.453, "c": 3.016}, "sites": [["Al", "2a", 0, 0, 0], ["Sb", "2c", 0.5, 0, 0.5], ["O", "4h", 0.1895, 0, 0.5], ["O", "4i", 0, 0.2984, 0]], "relaxed_in": "r²SCAN", "starting_structure": "a calculated one from the Materials Project"}, "values": {"net_doping_per_cm3": [1e+18, 1e+19, 1e+20, 1e+21], "seebeck_coefficient_microvolt_per_K": {"300 K": [-347, -163, -46, null], "600 K": [-437, -244, -88, null], "900 K": [-491, -296, -124, null]}, "seebeck_coefficient_with_scattering_by_density_of_states_microvolt_per_K": {"300 K": [-298, -123, -26, null], "600 K": [-387, -197, -54, null], "900 K": [-439, -245, -81, null]}, "seebeck_coefficient_by_axis_microvolt_per_K": {"a": {"300 K": [-347, -163, -46, null], "600 K": [-438, -245, -89, null], "900 K": [-492, -297, -125, null]}, "b": {"300 K": [-346, -161, -44, null], "600 K": [-434, -242, -85, null], "900 K": [-487, -292, -119, null]}, "c": {"300 K": [-347, -163, -46, null], "600 K": [-438, -245, -89, null], "900 K": [-492, -297, -125, null]}}, "conductivity_over_relaxation_time_1e18_per_ohm_m_s": {"300 K": [0.088, 0.87, 8.0, null], "600 K": [0.085, 0.84, 7.9, null], "900 K": [0.082, 0.82, 7.7, null]}, "conductivity_over_relaxation_time_by_axis_1e18_per_ohm_m_s": {"a": {"300 K": [0.1, 1.0, 9.3, null], "600 K": [0.098, 0.97, 9.2, null], "900 K": [0.095, 0.94, 9.0, null]}, "b": {"300 K": [0.066, 0.65, 5.8, null], "600 K": [0.063, 0.62, 5.7, null], "900 K": [0.06, 0.6, 5.5, null]}, "c": {"300 K": [0.097, 0.96, 8.9, null], "600 K": [0.094, 0.94, 8.8, null], "900 K": [0.091, 0.91, 8.6, null]}}, "fermi_level_above_the_conduction_band_bottom_eV": {"300 K": [-0.04, 0.04, 0.23, null], "600 K": [-0.13, 0.0, 0.22, null], "900 K": [-0.25, -0.06, 0.2, null]}, "conductivity_mass_in_electron_masses": {"300 K": [0.32, 0.32, 0.35, null], "600 K": [0.33, 0.33, 0.36, null], "900 K": [0.34, 0.35, 0.37, null]}, "seebeck_mass_in_electron_masses": {"300 K": [0.32, 0.32, 0.33, null], "600 K": [0.32, 0.32, 0.33, null], "900 K": [0.33, 0.33, 0.34, null]}, "highest_power_factor_over_relaxation_time_1e10_W_per_m_K2_s": {"300 K": 2.4, "600 K": 6.6, "900 K": 12}, "doping_at_that_power_factor_per_cm3": {"300 K": 2e+19, "600 K": 5e+19, "900 K": 8e+19}, "seebeck_coefficient_at_that_power_factor_microvolt_per_K": {"300 K": -129, "600 K": -132, "900 K": -136}, "gap_of_these_bands_eV": 3.82}, "ground_state": {"method": "r²SCAN", "program": "dft", "energy_above_hull_meV_per_atom": 8, "magnetic_order": "none"}, "notes_on_the_results": {"notes": ["The bands are r²SCAN's, corrected by a fit to HSE06's own levels at 72 k-points. Near the edges the fit misses a point that is left out of it by about 2 meV, on average.", "The bands have a gap of 3.82 eV, against a gap of 2.71 eV in r²SCAN with spin–orbit coupling.", "Within 0.3 eV of their bottom, the conduction bands have minima at Γ (one valley).", "A null Seebeck coefficient at one doping is where the Fermi level would lie over 0.5 eV beyond the gap, which wasn't calculated.", "The remaining notes are on the crystal's structure and ground state.", "The crystal lies 8 meV per atom above another structure of this formula, one from OQMD in space group I4_1md."]}, "run_times": {"this_property": ["r²SCAN+SOC single point with band energies (6 atoms, 144 k-points, bands at 105 k-points): 11 s on 16 vCPUs (Intel Xeon).", "r²SCAN+SOC single point with band energies, 3 runs (6 atoms, 144 k-points): from 10 s (bands at 24 k-points) to 13 s (bands at 55 k-points) on 4 vCPUs (AMD EPYC), summing to 34 s.", "Gaussian-process model of a hybrid's correction to the bands, 3 runs: 1 to 2 s each on 4 vCPUs (AMD EPYC), summing to 4 s.", "HSE06+SOC single point with band energies, 2 runs (6 atoms, 90 k-points, light settings): 13 s (bands at 28 k-points) and 16 s (bands at 20 k-points) on 16 vCPUs.", "BoltzTraP2, band interpolation and Boltzmann transport (6 atoms, 4 bands, 165 irreducible k-points): 8 s on 4 vCPUs (AMD EPYC).", "BoltzTraP2, band interpolation and search for valleys (6 atoms, 4 bands, 165 irreducible k-points): 4 s on 4 vCPUs (AMD EPYC).", "Together these used 14 vCPU-minutes."]}}